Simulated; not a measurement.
{"formula": "MgAgAs", "space_group": "F-43m", "property": "band gap", "method": {"name": "HSE06, without phonons or spin–orbit coupling, but for the values that name the coupling", "program": "dft", "known_error": "In our tests on 80 compounds of Cu or Ag, HSE06 missed the measured gap by 0.35 eV on average, and was usually too narrow."}, "notes": ["The change that spin–orbit coupling makes to the gap is from HSE06 made self-consistent with it."], "caution": "Some of these results are doubtful; see the notes after them.", "structure": {"cell": {"a": 6.285}, "sites": [["Mg", "4a", 0, 0, 0], ["Ag", "4b", 0.5, 0.5, 0.5], ["As", "4c", 0.25, 0.25, 0.25]], "relaxed_in": "r²SCAN", "starting_structure": "a calculated one from the Alexandria database"}, "values": {"band_gap_eV": 0.16, "gap_type": "direct", "valence_top_at": "Γ", "conduction_bottom_at": "Γ", "least_direct_gap_eV": 0.16, "band_gap_with_spin_orbit_eV": 0.09, "least_direct_gap_with_spin_orbit_eV": 0.09}, "ground_state": {"method": "r²SCAN", "program": "dft", "energy_above_hull_meV_per_atom": 57, "band_gap_eV": 0.0, "magnetic_order": "none"}, "notes_on_the_results": {"notes": ["In so narrow a gap the coupling may have inverted the bands, which this calculation doesn't check.", "The remaining notes are on the crystal's structure and ground state.", "The ground state's bands, in r²SCAN, touch or overlap only slightly, and that functional can close a real gap."]}, "run_times": {"this_property": ["HSE06 single point with band energies, 4 runs (3 atoms, 6×6×6 k-mesh): from 9 s (bands at 1 k-point) to 12 s (bands at 2 k-points) on 16 vCPUs (AMD EPYC), summing to 42 s.", "r²SCAN+SOC single point with band energies (3 atoms, 432 k-points, with a search for the band edges over many further k-points): 11 s on 4 vCPUs (AMD EPYC).", "HSE06+SOC single point (3 atoms, 6×6×6 k-mesh): 25 s on 16 vCPUs (AMD EPYC).", "HSE06+SOC single point with band energies, 3 runs (3 atoms, 6×6×6 k-mesh, bands at 2 k-points): 46 to 56 s each on 16 vCPUs (AMD EPYC), summing to 2.5 min.", "Together these used 59 vCPU-minutes."]}}